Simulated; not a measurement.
{"formula": "Na2In2S3", "space_group": "C2/m", "property": "relaxed structure and formation energy", "method": {"name": "r²SCAN", "program": "dft", "known_error": "On compounds other than oxides and halides in our tests, it missed measured formation enthalpies by 0.06 eV per atom and volumes by 1.6% on average. Its competing phases and elements may have used any of our builds. Put on one zero, their energies agreed within 0.13 meV per atom in nine of ten, but about one magnetic run in fifty ended in another state."}, "notes": ["A learned potential took the relaxation's first steps, and DFT finished it. No distortion of lower symmetry was looked for, except any that an order of spins or orbitals brings, so the crystal may be unstable against one.", "The hull is built from a list of measured and predicted phases of these elements, in the same method. Most of those were relaxed by a learned potential and then loosely by DFT, which in a few left the potential's cell as it was.", "A label such as Na1 counts that element's sites, in the structure's order.", "The formation energy is relative to bcc Na, tetragonal In and orthorhombic S₈.", "Our list of phases has no other structure of this formula, so none was compared.", "The gap in r²SCAN is typically 20 to 30% too narrow, by our tests."], "values": {"formation_energy_eV_per_atom": -1.039, "energy_above_hull_meV_per_atom": 0, "cohesive_energy_eV_per_atom": 3.3, "band_gap_eV": 1.92, "gap_is_direct": true, "least_direct_gap_eV": 1.92, "density_g_per_cm3": 3.57, "volume_Å3_per_atom": 24.71, "magnetic_order": "none", "dimensions_of_bonding": 3, "is_polar": false, "nearest_neighbours_Å": {"In–S": 2.51, "Na–S": 2.9}, "neighbours": {"Na1": "6 S (4 at 2.91 and 2 at 2.96 Å) [NaS₆ octahedron, angles 85 to 95°]", "Na2": "6 S (2 at 3.27 and 4 at 3.36 Å)", "Na3": "6 S (2 at 2.90, 2 at 2.91 and 2 at 2.96 Å) [NaS₆ octahedron, angles 85 to 98°]", "In": "3 S (1 at 2.51 and 2 at 2.52 Å) and 1 In at 2.74 Å [InS₃, with angles of 104°]", "S1": "2 In at 2.52 Å (105° apart) and 4 Na (2 at 2.90, 1 at 2.96 and 1 at 3.27 Å)", "S2": "2 In at 2.51 and 2.52 Å (103° apart) and 4 Na (2 at 2.91, 1 at 2.96 and 1 at 3.36 Å)"}, "shortest_distances_of_other_pairs_Å": {"Na–In": 3.67, "Na–Na": 3.81}, "lowest_mixture_of_other_formulas": [{"formula": "NaInS2", "space_group": "R-3m", "share_of_atoms": 0.667, "formation_energy_eV_per_atom": -1.107, "structure_is_from": "the Materials Project"}, {"formula": "Na5InS4", "space_group": "P2_1/m", "share_of_atoms": 0.238, "formation_energy_eV_per_atom": -1.23, "structure_is_from": "the Materials Project"}, {"formula": "In", "share_of_atoms": 0.095}], "energy_above_that_mixture_meV_per_atom": -8}, "structure": {"cell": {"a": 6.873, "b": 11.878, "c": 8.761, "beta": 104.66}, "sites": [["Na", "2a", 0, 0, 0], ["Na", "2d", 0, 0.5, 0.5], ["Na", "4g", 0, 0.3397, 0], ["In", "8j", 0.0545, 0.1683, 0.6618], ["S", "4i", 0.2625, 0, 0.7792], ["S", "8j", 0.2357, 0.1669, 0.212]], "relaxed_in": "r²SCAN", "before_relaxation": {"source": "a guess, made by putting other elements into another crystal's structure, and relaxing or resizing it with learned potentials", "space_group": "C2/m", "cell": {"a": 6.864, "b": 11.884, "c": 8.747, "beta": 104.86}, "sites": [["Na", "2a", 0, 0, 0], ["Na", "2d", 0, 0.5, 0.5], ["Na", "4g", 0, 0.3411, 0], ["In", "8j", 0.0525, 0.1683, 0.6618], ["S", "4i", 0.2609, 0, 0.7798], ["S", "8j", 0.2384, 0.1662, 0.2114]]}}, "notes_on_the_results": {"notes": ["Through their 6 S, Na1 and Na3 each share edges with 8 Na and 4 In, and corners with 2 Na (Na–S–Na 171 to 173°) and 4 In. Through its 6 S, Na2 shares edges with 6 Na, and corners with 6 Na (Na–S–Na 171 to 173°) and 12 In. Through its 3 S, In shares edges with 3 Na, and corners with 6 Na and 3 In (In–S–In 103 to 105°).", "The relaxed crystal is itself among the listed phases, one built by analogy with a form of Na₂Ga₂Se₃.", "No moments survive from a start with parallel spins.", "The band gap is direct, at the zone-boundary point k = (0, 0, 0.5). Here k is in the reciprocal axes of the conventional cell."]}, "run_times": {"relaxation_and_ground_state": ["The learned potential PET-MAD, first guess at the structure, which DFT may not use (14 atoms): 19 s on 4 vCPUs (AMD EPYC).", "r²SCAN single point (14 atoms, 30 k-points, spin-polarised): 15 s on 4 vCPUs (Intel Xeon).", "r²SCAN relaxation, 2 runs (14 atoms): 12 s (30 k-points, 6 steps) and 17 s (135 k-points, 2 steps) on 16 vCPUs (Intel Xeon).", "r²SCAN single point with band energies (14 atoms, 30 k-points, bands at 78 k-points): 16 s on 16 vCPUs (Intel Xeon).", "r²SCAN single point with band energies (14 atoms, 30 k-points, bands at 34 k-points): 20 s on 4 vCPUs (Intel Xeon).", "Together these used 16 vCPU-minutes."]}}